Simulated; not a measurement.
{"film": "amorphous In–Ga–Zn oxide (In:Ga:Zn = 2:1:2)", "defect": "one added H", "method": "Plane-wave PAW DFT in VASP 6.6.1, with the potentials In_d, Ga_d_GW, Zn, O and H, at 450 eV, in a periodic amorphous cell of about 72 metal atoms, made self-consistent at the one k-point (¼, ¼, ¼). Each run begins with a rough one in PBEsol, which in a charged cell gives a BRMIX warning, as it starts from neutral atoms. Every run is a single point at a structure that r²SCAN relaxed in our DFT code, in a cell that a learned potential had quenched. A defect's structure is a minimum from a search about one site. It needn't be the lowest there, nor its charge the stable one. The cell has one defect for about 100 O, and a uniform background cancels any charge. Its O are matched to the perfect film's by the least movement, which also names any vacant site, and a distance from the defect is from the nearest of that site and its H. r²SCAN and LAK are meta-GGAs, and HSE06 is a screened hybrid. A quadrupole coupling, as NMR sees it, is C_Q = eQV_zz/h, where V_zz is the largest principal value in size of the electric field gradient at the nucleus, with the atoms at rest and no spin. η is that tensor's asymmetry, from 0 to 1, and near 1 the sign of C_Q means little. Q is 2.85783 for ²H, −25.58 for ¹⁷O, 772 for ¹¹⁵In, 107 for ⁷¹Ga and 122 for ⁶⁷Zn, in mb (Pyykkö, Mol. Phys. 116, 1328, 2018), the last good to 8%. The cores are frozen, so their polarisation is left out. The atoms described are any H, any hydroxyl's O, the nearest metal to any H on metal and, where electrons are trapped, the nearby metal or pair of metals whose spheres gain most s electrons in r²SCAN. Beside an H, those must also match the metals that hold the electrons in our DFT code. If that leaves no O or no metal, the most changed one is added, which is that within 4 Å whose 1s level the defect moves most, up or down. In, Ga and Zn count as bonded to O within 2.65, 2.35 and 2.5 Å, and to H within 2.45, 2.2 and 2.25, and H to O within 1.3.", "film's_making": "The film is modelled by 7 cubic, periodic and stoichiometric cells of 161 atoms, with no surface and no hydrogen of their own. A learned potential cooled each from a melt, at 10 K/ps from 1,900 to 700 K, at no pressure. 1 more of this film's cells was dropped for beginning to crystallise. r²SCAN relaxed the cells to zero pressure, though a cube keeps a shear stress of about 1 GPa, and aged them: it put a vacancy (neutral, and +2) or a proton at each O, or a hydride beside each metal atom, relaxed, undid that and relaxed again, and kept any form that was over 0.04 eV lower with no O–O or metal–metal bond. A wider search can still find lower ones. A sputtered or ALD film isn't made so, and its structure may differ.", "known_errors": "Against PySCF's r²SCAN with all electrons in 11 small molecules, the gradients at In, Ga and Zn were on average 10 to 12% too small with the usual potentials, and 2 to 4% with semicore ones, which free the next s and p shells. With either they were about 4% too small at O, and 3% too large at H. In four cells of amorphous InGaZnO₄, semicore potentials raised In's by 10%, Ga's by 9% and Zn's by 4%. No value here is corrected for that. In five defects' cells with the usual potentials, a cutoff of 600 eV or four k-points moved an element's in r²SCAN by under 1% on average. No larger cell was tried, and no second code has repeated a film.", "lab_check": "Against seven measured couplings of Zn, Ga and O in crystalline oxides and hydroxides, r²SCAN's median miss was 20%, which misses our bar of 15%, LAK's 20% and HSE06's 18%. r²SCAN's were 20 to 26% too small at three Ga, 43% at the one Zn, and up to 17% too large at three O. With semicore potentials, which we tried afterwards, its median miss was 18%. We found none at In or H, or in a film.", "series": "Quadrupole couplings: added H atoms in amorphous In–Ga–Zn oxide (In:Ga:Zn = 2:1:2)", "cell": {"name": "cell 5, site 126", "atoms_with_no_defect": "In28 Ga14 Zn28 O91", "side_Å": 12.76, "film's_density_g/cm³": 6.03}, "charge": "+1", "hydrogen_is": "a hydroxyl", "atoms_within_4_Å_of_the_defect_or_described_below,_by_their_numbers_in_this_cell,_xyz_in_Å": "H 161: 0.00 0.00 0.00; O 126: 0.95 -0.29 -0.17; O 134: -1.63 0.17 -0.08; O 118: 0.11 1.52 1.92; Ga 38: 1.23 -2.10 0.54; Ga 30: -1.85 -1.46 0.81; O 127: -0.29 -1.79 1.72; Zn 52: -1.55 1.87 0.92; In 20: 2.16 1.01 1.22; In 7: 1.13 -0.76 -2.37; Zn 53: -1.84 0.68 -1.94; O 91: -0.42 0.44 -3.17; O 133: 1.94 2.68 0.03; O 79: 2.32 -2.18 -1.26; O 140: 2.40 1.02 -2.40; O 147: -2.23 -2.72 -0.51; Zn 45: 0.06 -1.02 3.48; O 148: 0.44 -3.67 0.00; O 151: 1.87 -0.11 3.21; O 85: 2.72 -2.13 1.61; O 111: -0.18 -2.51 -2.87", "about_this_form": ["The film doesn't go back once this defect is undone, so its changes include a lasting rearrangement."], "nuclei": [{"nucleus": "²H of atom 161", "is": "a hydroxyl's H", "neighbours_(and_how_many_O_each_metal_has)": "nearest O at 1.004 and 1.64 Å; its O has Ga at 1.96 Å (5 O), In at 2.26 Å (6 O), In at 2.26 Å (6 O)", "C_Q_MHz": {"r²SCAN": 0.183, "LAK": 0.181, "HSE06": 0.184}, "η": {"r²SCAN": 0.04, "LAK": 0.04, "HSE06": 0.04}}, {"nucleus": "¹⁷O of atom 126", "is": "a hydroxyl's O", "neighbours_(and_how_many_O_each_metal_has)": "Ga at 1.96 Å (5 O), In at 2.26 Å (6 O), In at 2.26 Å (6 O); H at 1.004 Å", "from_the_defect_Å": 1.0, "in_the_perfect_film": "Ga at 1.86 Å (5 O), In at 2.13 Å (5 O), In at 2.17 Å (6 O)", "moved_from_there_Å": 0.09, "in_the_perfect_film_in_r²SCAN": {"C_Q_MHz": 5.27, "η": 0.56}, "C_Q_MHz": {"r²SCAN": -3.69, "LAK": -3.96, "HSE06": -3.68}, "η": {"r²SCAN": 0.55, "LAK": 0.47, "HSE06": 0.58}}, {"nucleus": "⁶⁷Zn of atom 52", "is": "the most changed metal within 4 Å", "neighbours": "O at 1.94, 1.97, 1.98 and 2.00 Å; nearest metal Ga at 3.00 Å", "from_the_defect_Å": 2.6, "in_the_perfect_film": "O at 1.94, 1.96, 2.01 and 2.03 Å; nearest metal Ga at 3.00 Å", "moved_from_there_Å": 0.22, "in_the_perfect_film_in_r²SCAN": {"C_Q_MHz": 26.3, "η": 0.2}, "C_Q_MHz": {"r²SCAN": 23.9, "LAK": 24.2, "HSE06": 23.9}, "η": {"r²SCAN": 0.21, "LAK": 0.21, "HSE06": 0.22}}], "other_atoms_within_4_Å": {"columns": "the atom (and its neighbours), its distance from the defect in Å, C_Q in MHz in the perfect film in r²SCAN, the same here in r²SCAN, LAK and HSE06, and η here in r²SCAN", "rows": ["O 134 (GaZn2, was InGaZn2) 1.64 2.88 -4.24 -4.05 -4.42 0.83", "O 118 (InGaZn, was GaZn2) 2.45 2.19 4.40 4.14 4.58 0.12", "Ga 38 (5 O) 2.49 -17.7 -11.7 -12.0 -12.2 0.78", "Ga 30 (4 O) 2.49 19.0 -9.9 9.7 10.3 0.99", "O 127 (Ga2Zn) 2.50 -4.53 5.20 4.80 5.40 0.65", "In 20 (6 O, was 5 O) 2.68 225 177 176 188 0.61", "In 7 (6 O) 2.74 -200 -201 -199 -214 0.36", "Zn 53 (4 O) 2.76 -15.7 13.8 14.0 14.3 0.81", "O 91 (InGaZn) 3.23 5.52 5.22 4.77 5.50 0.77", "O 133 (InGaZn) 3.31 5.57 5.12 4.62 5.39 0.16", "O 79 (In2GaZn) 3.43 -1.96 -1.91 -1.73 -2.08 0.79", "O 140 (In2Ga) 3.55 4.86 4.96 4.61 5.22 0.61", "O 147 (InGa2) 3.56 5.51 5.52 5.24 5.68 0.10", "Zn 45 (4 O) 3.62 20.5 25.3 25.9 25.9 0.65", "O 148 (InGa2) 3.70 5.43 5.48 5.21 5.63 0.05", "O 151 (InGa2Zn) 3.71 1.27 -1.99 -1.86 -2.07 0.54", "O 85 (InGa2) 3.81 5.03 4.63 4.36 4.82 0.78", "O 111 (InGa2) 3.82 5.31 5.27 4.88 5.53 0.46"]}, "run_times": ["r²SCAN ground state, with core levels and field gradients, in VASP, 2 runs (161 to 162 atoms): 564 to 925 s each on 16 vCPUs (AMD EPYC, Intel Xeon).", "LAK ground state, with core levels and field gradients, in VASP (162 atoms): 660 s on 16 vCPUs (Intel Xeon).", "HSE06 ground state, with core levels and field gradients, in VASP (162 atoms): 2,302 s on 16 vCPUs (Intel Xeon)."]}